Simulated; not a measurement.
{"formula": "TiO2", "space_group": "P4_2/mnm", "property": "the electronic permittivity and Born charges in a chosen functional, on the same structure", "method": {"name": "the electrons' response, starting from the crystal as relaxed in r²SCAN", "program": "our DFT code", "settings": {"functional": "r2scan"}, "run_in": "r²SCAN", "as_run": ["Our DFT code calculated the response to a field by perturbation theory in r²SCAN, on the structure from r²SCAN."], "by_quantity": ["birefringence: r²SCAN, on the structure from r²SCAN, of the electrons alone, at long wavelengths; in size", "electronic permittivity: r²SCAN, on the structure from r²SCAN", "refractive index: r²SCAN, on the structure from r²SCAN, of the electrons alone, at long wavelengths"], "in_general": "Perturbation theory in the chosen functional, with no U, gives the electrons' response to a uniform field, with local fields and exchange and correlation. The structure and magnetic order stay the ground state's, so a difference between functionals is the electrons' alone. Against about 20 crystals' measurements, the mean permittivity in PBEsol was typically 10% high, in r²SCAN 4% high and in HSE06 2% off, more at narrow gaps. Our DFT code, or in a repeat VASP, gives the permittivity and the Born charges, and our own scripts impose the crystal's symmetry and the charges' sum rule, and take square roots for the indices."}, "notes": ["Our DFT code calculated the response to a field by perturbation theory in r²SCAN, on the structure from r²SCAN."], "structure": {"cell": {"a": 4.597, "c": 2.953}, "sites": [["Ti", "2a", 0, 0, 0], ["O", "4f", 0.3046, 0.3046, 0]], "relaxed_in": "r²SCAN", "starting_structure": "a measured one from the Crystallography Open Database"}, "values": {"electronic_permittivity_in_r²SCAN": 7.0, "refractive_index_in_r²SCAN": 2.645, "birefringence_in_r²SCAN": 0.23}, "notes_on_the_results": {"notes": ["Electronic permittivity ε∞, with the ions held: 6.58 in the plane of a and b and 7.82 along c, with a mean of 7.00. Well below the gap and above the vibrations, the mean gives a refractive index of 2.645, and the birefringence is 0.230, with the higher index for a field along c.", "Born charges in e, as means over directions: Ti +6.60 (principal values +5.19, +7.12 and +7.48), O −3.30 (principal values −4.81, −3.74 and −1.35)."]}, "run_times": {"this_calculation": ["Our DFT code, r²SCAN single point (6 atoms, 216 k-points): 2 s on 4 vCPUs (Intel Xeon).", "Our DFT code, r²SCAN DFPT permittivity and Born charges with their ground state (6 atoms, 216 k-points, 288-point k-mesh for the field's response in a reduced basis): 90 s on 4 vCPUs (Intel Xeon).", "Together these used 6.1 vCPU-minutes."]}}